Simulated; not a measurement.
{"formula": "MgNiF4", "space_group": "I4_1md", "property": "altermagnetism and spin splitting", "method": {"name": "r²SCAN+U (U = 2.4 eV on Ni)", "program": "dft", "known_error": "Its classing of a given order agreed with a second analysis for all 137 antiferromagnets in our tests, and r²SCAN overstated the largest splitting by 40% in the one metal that we set against photoemission (Yang et al., arXiv:2405.12575)."}, "notes": ["A mean splitting is over a k-mesh with points where symmetry allows no splitting, which in our tests made it typically 5% too low, and can hide most of a small one.", "The remaining notes are on the crystal's structure and ground state.", "In our tests on five chlorides and bromides, the gap in r²SCAN with a U was up to 1.5 eV too narrow. We have tested no fluoride, whose gap may be several eV too narrow.", "r²SCAN+U can choose the wrong magnetic order, or give one to a crystal that really has none."], "structure": {"cell": {"a": 6.57, "c": 6.117}, "sites": [["Mg", "4a", 0, 0, 0], ["Ni", "4a", 0, 0, 0.4972], ["F", "8b", 0, 0.196, 0.7504], ["F", "8b", 0, 0.1982, 0.2456]], "relaxed_in": "r²SCAN+U (U = 2.4 eV on Ni)", "starting_structure": "a calculated one from the Alexandria database"}, "values": {"is_altermagnet": true, "largest_spin_moment_within_a_sphere_μB": 1.75, "wave_type": "d", "mean_splitting_in_the_top_1_eV_of_filled_states_eV": 0.057, "mean_splitting_in_the_bottom_1_eV_of_empty_states_eV": 0.038, "largest_splitting_in_those_filled_states_eV": 0.329, "is_clearly_below_other_sorts_of_order": true, "best_other_order_less_best_altermagnet_meV_per_magnetic_atom": 1.3}, "ground_state": {"method": "r²SCAN+U", "program": "dft", "energy_above_hull_meV_per_atom": 1, "magnetic_order": "antiferromagnetic"}, "notes_on_the_results": {"notes": ["In the calculated order, spins are opposed in all of the Ni–Ni pairs at 3.62 Å. The real crystal's pattern can be another.", "It is an altermagnet, of d-wave type. No translation or inversion takes one spin's atoms to the other's, but a fourfold screw rotation does. So the two spins' bands are split, with a sign that changes across two surfaces through Γ. Of the orders that were searched, the best that isn't an altermagnet lies 1.3 meV per Ni higher. That compares the best order of each sort on the structure and k-points of the search's rougher runs, and so leaves out what each gains by relaxing. An order that alternates from cell to cell is no altermagnet. For each of the 3 distinct ways to double the cell, the one that is most like this order was also run, with no atom moved from this order's own relaxed structure. The lowest of those, which alternates across the (101) planes, lies 1.4 meV per Ni higher. The energy that is given for the best other order counts the lowest of the doubled cells too.", "The splittings leave out spin–orbit coupling, and are between each band and the same band of the other spin at its k-point. The largest splitting found in the top 1 eV of the filled states is 0.33 eV, between −0.73 and −0.40 eV from the valence top, at the zone-boundary point k = (0.5, 0, 0.5). Bands are paired in order of energy, which understates a splitting where they cross. Here k is in the reciprocal axes of the conventional cell."]}, "run_times": {"this_property": ["r²SCAN+U single point (12 atoms, 6×6×6 k-mesh, spin-polarised): 30 s on 4 vCPUs (AMD EPYC).", "r²SCAN+U single point, 3 runs (24 atoms, 108 k-points, spin-polarised): 18 to 21 s each on 16 vCPUs (AMD EPYC), summing to 59 s.", "Together these used 18 vCPU-minutes."]}}